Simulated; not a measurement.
{"material": "amorphous La₀.₈Y₀.₂O₁.₅ on 4H-SiC", "family": "amorphous insulators on GaN and silicon carbide", "design": {"channel": "4H-SiC", "host": "La", "guest": "Y", "share": 0.2, "nitrogen": 0}, "what": "one periodic stack of partly crystallised La₀.₈Y₀.₂O₁.₅ and 4H-SiC(0001), with two interfaces", "formula": "La27Y7C120H24O63Si120", "method": "Quenched from the melt with the learned potential PET-MAD, and partly relaxed in r²SCAN with the channel's inner planes held. The barriers use this stack's line-up, HSE06 edges for the channel, and dielectric-dependent PBE0 edges for the vibrating glass. The channel is two mirrored halves, whose backs are capped with hydrogen and face each other across a gap.", "check_against_measurements": {"summary": "Barriers for holes were compared with 18 photoemission values from three groups, mostly of simple oxides on GaN. A change of insulator within one group's values was 0.63 eV off, against 1.03 eV for predicting no change, but among the metal oxides alone it was hardly better than predicting no change. Barriers for electrons failed the same check (1.6 eV off, no better than no change), and oxynitrides, the interface's own dipole and the other properties are unchecked.", "properties": {"barrier for holes": {"bar": "missed, with an error in a change of 0.63 eV, where 0.5 was allowed and predicting no change gives 1.03", "least_change_taken_as_resolved": "0.65 eV"}}, "failed": {"barrier for electrons": "an error in a change of 1.63 eV, against a bar of 0.50 and 1.60 for predicting no change"}}, "known_limit": "Against 12 measured cases on GaN and SiC, ten of this method's conduction edges were within about 0.8 eV, as often high as low. MgO's was about 3 eV too low, and that of an oxide of Al and Ti 1.5 eV too high. So a change in the barrier for electrons between insulators was no better than predicting none.", "caveats": ["By our own rule, a cell is partly crystallised if its cations' strongest Bragg peak is over half a perfect crystal's. Glassy ones have 0.15 to 0.4 of it, and some lie between.", "The hybrid's gaps of these glasses can miss those of real films by about 2 eV either way. Silica's is 9.9 eV against a measured 8.9 (Afanas'ev and Stesmans, 2000), and MgO's barriers on GaN are 2.3 eV for holes and 0.1 for electrons, against a measured 1.2 and 2.8 (Supardan and colleagues, 2019)."], "caution": "Some of these results are doubtful; see the notes after them.", "quench_ps": 13.8, "partly_crystallised": true, "strongest_bragg_peak_of_the_cations": 0.629, "barriers_ev": {"electrons": 0.393, "holes": 1.694}, "r2scan_gap_at_one_k_point_ev": 1.618, "largest_force_left_ev_angstrom": 0.05, "structure_from_learned_potential": {"lattice_angstrom": [[9.228, 5.328, 0.0], [-9.228, 5.328, 0.0], [0.0, 0.0, 46.148]], "sites_fractional": [["Si", 0.9952, 0.4958, 0.5962], ["Si", 0.1649, 0.8332, 0.5966], ["Si", 0.9983, 0.0014, 0.5928], ["Si", 0.159, 0.33, 0.5935], ["Si", 0.3363, 0.6661, 0.5945], ["Si", 0.3295, 0.1685, 0.593], ["Si", 0.5013, 0.4991, 0.5957], ["Si", 0.6666, 0.8332, 0.5899], ["Si", 0.4962, 0.9989, 0.5936], ["Si", 0.6605, 0.3273, 0.5949], ["Si", 0.8357, 0.6705, 0.5952], ["Si", 0.825, 0.1603, 0.5936], ["C", 0.1653, 0.6649, 0.5822], ["C", 0.3296, 0.9988, 0.5807], ["C", 0.1637, 0.167, 0.5791], ["C", 0.3327, 0.4977, 0.581], ["C", 0.4987, 0.8337, 0.5795], ["C", 0.4991, 0.3336, 0.5802], ["C", 0.6664, 0.665, 0.5805], ["C", 0.8321, 0.9996, 0.5787], ["C", 0.662, 0.1643, 0.5798], ["C", 0.8299, 0.4986, 0.5819], ["C", 0.0006, 0.8338, 0.5805], ["C", 0.993, 0.3305, 0.5804], ["Si", 0.166, 0.6662, 0.5404], ["Si", 0.3322, 0.9994, 0.5397], ["Si", 0.1663, 0.1669, 0.5389], ["Si", 0.3333, 0.4994, 0.5399], ["Si", 0.4998, 0.8334, 0.5388], ["Si", 0.5001, 0.3337, 0.5395], ["Si", 0.6667, 0.6661, 0.5393], ["Si", 0.8332, 0.0, 0.5385], ["Si", 0.6658, 0.1667, 0.5393], ["Si", 0.8328, 0.4997, 0.5403], ["Si", 0.0006, 0.8332, 0.5397], ["Si", 0.9986, 0.3332, 0.5396], ["C", 0.1667, 0.5, 0.5258], ["C", 0.3333, 0.8333, 0.5258], ["C", 0.1667, 1.0, 0.5258], ["C", 0.3333, 0.3333, 0.5258], ["C", 0.5, 0.6667, 0.5258], ["C", 0.5, 0.1667, 0.5258], ["C", 0.6667, 0.5, 0.5258], ["C", 0.8333, 0.8333, 0.5258], ["C", 0.6667, 1.0, 0.5258], ["C", 0.8333, 0.3333, 0.5258], ["C", 0.0, 0.6667, 0.5258], ["C", 0.0, 0.1667, 0.5258], ["Si", 0.1667, 0.5, 0.4847], ["Si", 0.3333, 0.8333, 0.4847], ["Si", 0.1667, 1.0, 0.4847], ["Si", 0.3333, 0.3333, 0.4847], ["Si", 0.5, 0.6667, 0.4847], ["Si", 0.5, 0.1667, 0.4847], ["Si", 0.6667, 0.5, 0.4847], ["Si", 0.8333, 0.8333, 0.4847], ["Si", 0.6667, 1.0, 0.4847], ["Si", 0.8333, 0.3333, 0.4847], ["Si", 0.0, 0.6667, 0.4847], ["Si", 0.0, 0.1667, 0.4847], ["C", 0.1667, 0.6667, 0.471], ["C", 0.3333, 0.0, 0.471], ["C", 0.1667, 0.1667, 0.471], ["C", 0.3333, 0.5, 0.471], ["C", 0.5, 0.8333, 0.471], ["C", 0.5, 0.3333, 0.471], ["C", 0.6667, 0.6667, 0.471], ["C", 0.8333, 0.0, 0.471], ["C", 0.6667, 0.1667, 0.471], ["C", 0.8333, 0.5, 0.471], ["C", 0.0, 0.8333, 0.471], ["C", 0.0, 0.3333, 0.471], ["Si", 0.1667, 0.6667, 0.4301], ["Si", 0.3333, 0.0, 0.4301], ["Si", 0.1667, 0.1667, 0.4301], ["Si", 0.3333, 0.5, 0.4301], ["Si", 0.5, 0.8333, 0.4301], ["Si", 0.5, 0.3333, 0.4301], ["Si", 0.6667, 0.6667, 0.4301], ["Si", 0.8333, 0.0, 0.4301], ["Si", 0.6667, 0.1667, 0.4301], ["Si", 0.8333, 0.5, 0.4301], ["Si", 0.0, 0.8333, 0.4301], ["Si", 0.0, 0.3333, 0.4301], ["C", 1.0, 0.5, 0.4166], ["C", 0.1667, 0.8333, 0.4166], ["C", 0.0, 0.0, 0.4166], ["C", 0.1667, 0.3333, 0.4166], ["C", 0.3333, 0.6667, 0.4166], ["C", 0.3333, 0.1667, 0.4166], ["C", 0.5, 0.5, 0.4166], ["C", 0.6667, 0.8333, 0.4166], ["C", 0.5, 1.0, 0.4166], ["C", 0.6667, 0.3333, 0.4166], ["C", 0.8333, 0.6667, 0.4166], ["C", 0.8333, 0.1667, 0.4166], ["Si", 1.0, 0.5, 0.3756], ["Si", 0.1667, 0.8333, 0.3756], ["Si", 0.0, 0.0, 0.3756], ["Si", 0.1667, 0.3333, 0.3756], ["Si", 0.3333, 0.6667, 0.3756], ["Si", 0.3333, 0.1667, 0.3756], ["Si", 0.5, 0.5, 0.3756], ["Si", 0.6667, 0.8333, 0.3756], ["Si", 0.5, 1.0, 0.3756], ["Si", 0.6667, 0.3333, 0.3756], ["Si", 0.8333, 0.6667, 0.3756], ["Si", 0.8333, 0.1667, 0.3756], ["C", 0.1667, 0.6667, 0.3619], ["C", 0.3333, 0.0, 0.3619], ["C", 0.1667, 0.1667, 0.3619], ["C", 0.3333, 0.5, 0.3619], ["C", 0.5, 0.8333, 0.3619], ["C", 0.5, 0.3333, 0.3619], ["C", 0.6667, 0.6667, 0.3619], ["C", 0.8333, 0.0, 0.3619], ["C", 0.6667, 0.1667, 0.3619], ["C", 0.8333, 0.5, 0.3619], ["C", 0.0, 0.8333, 0.3619], ["C", 0.0, 0.3333, 0.3619], ["H", 0.1667, 0.6667, 0.3387], ["H", 0.3333, 0.0, 0.3387], ["H", 0.1667, 0.1667, 0.3387], ["H", 0.3333, 0.5, 0.3387], ["H", 0.5, 0.8333, 0.3387], ["H", 0.5, 0.3333, 0.3387], ["H", 0.6667, 0.6667, 0.3387], ["H", 0.8333, 0.0, 0.3387], ["H", 0.6667, 0.1667, 0.3387], ["H", 0.8333, 0.5, 0.3387], ["H", 0.0, 0.8333, 0.3387], ["H", 0.0, 0.3333, 0.3387], ["Si", 0.0002, 0.5012, 0.0041], ["Si", 0.167, 0.8373, 0.999], ["Si", 0.0033, 0.0041, 0.9982], ["Si", 0.1717, 0.3447, 0.9998], ["Si", 0.3412, 0.6725, 0.9992], ["Si", 0.336, 0.1739, 0.9983], ["Si", 0.5051, 0.5069, 0.9983], ["Si", 0.673, 0.8394, 0.9994], ["Si", 0.5017, 0.0018, 0.9993], ["Si", 0.6709, 0.3302, 0.9997], ["Si", 0.8338, 0.668, 0.9994], ["Si", 0.8408, 0.1695, 0.9999], ["C", 0.1711, 0.6712, 0.013], ["C", 0.3345, 0.0038, 0.0126], ["C", 0.1688, 0.1727, 0.0125], ["C", 0.3393, 0.5062, 0.0135], ["C", 0.5041, 0.8374, 0.0134], ["C", 0.505, 0.3378, 0.0123], ["C", 0.6698, 0.6707, 0.0134], ["C", 0.8387, 0.0033, 0.0136], ["C", 0.6703, 0.1658, 0.0137], ["C", 0.8329, 0.5013, 0.014], ["C", 0.0011, 0.8358, 0.0129], ["C", 0.0028, 0.3362, 0.0149], ["Si", 0.1675, 0.6674, 0.0545], ["Si", 0.3334, 0.0008, 0.0539], ["Si", 0.1669, 0.1676, 0.0538], ["Si", 0.3349, 0.5012, 0.0543], ["Si", 0.5008, 0.834, 0.0543], ["Si", 0.5006, 0.3341, 0.0538], ["Si", 0.667, 0.6673, 0.0542], ["Si", 0.8343, 0.0003, 0.0543], ["Si", 0.667, 0.166, 0.0544], ["Si", 0.8329, 0.5, 0.0549], ["Si", 0.0001, 0.8342, 0.0541], ["Si", 0.0003, 0.3334, 0.0552], ["C", 0.1667, 0.5, 0.0681], ["C", 0.3333, 0.8333, 0.0681], ["C", 0.1667, 1.0, 0.0681], ["C", 0.3333, 0.3333, 0.0681], ["C", 0.5, 0.6667, 0.0681], ["C", 0.5, 0.1667, 0.0681], ["C", 0.6667, 0.5, 0.0681], ["C", 0.8333, 0.8333, 0.0681], ["C", 0.6667, 1.0, 0.0681], ["C", 0.8333, 0.3333, 0.0681], ["C", 0.0, 0.6667, 0.0681], ["C", 0.0, 0.1667, 0.0681], ["Si", 0.1667, 0.5, 0.1091], ["Si", 0.3333, 0.8333, 0.1091], ["Si", 0.1667, 1.0, 0.1091], ["Si", 0.3333, 0.3333, 0.1091], ["Si", 0.5, 0.6667, 0.1091], ["Si", 0.5, 0.1667, 0.1091], ["Si", 0.6667, 0.5, 0.1091], ["Si", 0.8333, 0.8333, 0.1091], ["Si", 0.6667, 1.0, 0.1091], ["Si", 0.8333, 0.3333, 0.1091], ["Si", 0.0, 0.6667, 0.1091], ["Si", 0.0, 0.1667, 0.1091], ["C", 0.1667, 0.6667, 0.1228], ["C", 0.3333, 0.0, 0.1228], ["C", 0.1667, 0.1667, 0.1228], ["C", 0.3333, 0.5, 0.1228], ["C", 0.5, 0.8333, 0.1228], ["C", 0.5, 0.3333, 0.1228], ["C", 0.6667, 0.6667, 0.1228], ["C", 0.8333, 0.0, 0.1228], ["C", 0.6667, 0.1667, 0.1228], ["C", 0.8333, 0.5, 0.1228], ["C", 0.0, 0.8333, 0.1228], ["C", 0.0, 0.3333, 0.1228], ["Si", 0.1667, 0.6667, 0.1637], ["Si", 0.3333, 0.0, 0.1637], ["Si", 0.1667, 0.1667, 0.1637], ["Si", 0.3333, 0.5, 0.1637], ["Si", 0.5, 0.8333, 0.1637], ["Si", 0.5, 0.3333, 0.1637], ["Si", 0.6667, 0.6667, 0.1637], ["Si", 0.8333, 0.0, 0.1637], ["Si", 0.6667, 0.1667, 0.1637], ["Si", 0.8333, 0.5, 0.1637], ["Si", 0.0, 0.8333, 0.1637], ["Si", 0.0, 0.3333, 0.1637], ["C", 1.0, 0.5, 0.1772], ["C", 0.1667, 0.8333, 0.1772], ["C", 0.0, 0.0, 0.1772], ["C", 0.1667, 0.3333, 0.1772], ["C", 0.3333, 0.6667, 0.1772], ["C", 0.3333, 0.1667, 0.1772], ["C", 0.5, 0.5, 0.1772], ["C", 0.6667, 0.8333, 0.1772], ["C", 0.5, 1.0, 0.1772], ["C", 0.6667, 0.3333, 0.1772], ["C", 0.8333, 0.6667, 0.1772], ["C", 0.8333, 0.1667, 0.1772], ["Si", 1.0, 0.5, 0.2182], ["Si", 0.1667, 0.8333, 0.2182], ["Si", 0.0, 0.0, 0.2182], ["Si", 0.1667, 0.3333, 0.2182], ["Si", 0.3333, 0.6667, 0.2182], ["Si", 0.3333, 0.1667, 0.2182], ["Si", 0.5, 0.5, 0.2182], ["Si", 0.6667, 0.8333, 0.2182], ["Si", 0.5, 1.0, 0.2182], ["Si", 0.6667, 0.3333, 0.2182], ["Si", 0.8333, 0.6667, 0.2182], ["Si", 0.8333, 0.1667, 0.2182], ["C", 0.1667, 0.6667, 0.2319], ["C", 0.3333, 0.0, 0.2319], ["C", 0.1667, 0.1667, 0.2319], ["C", 0.3333, 0.5, 0.2319], ["C", 0.5, 0.8333, 0.2319], ["C", 0.5, 0.3333, 0.2319], ["C", 0.6667, 0.6667, 0.2319], ["C", 0.8333, 0.0, 0.2319], ["C", 0.6667, 0.1667, 0.2319], ["C", 0.8333, 0.5, 0.2319], ["C", 0.0, 0.8333, 0.2319], ["C", 0.0, 0.3333, 0.2319], ["H", 0.1667, 0.6667, 0.2551], ["H", 0.3333, 0.0, 0.2551], ["H", 0.1667, 0.1667, 0.2551], ["H", 0.3333, 0.5, 0.2551], ["H", 0.5, 0.8333, 0.2551], ["H", 0.5, 0.3333, 0.2551], ["H", 0.6667, 0.6667, 0.2551], ["H", 0.8333, 0.0, 0.2551], ["H", 0.6667, 0.1667, 0.2551], ["H", 0.8333, 0.5, 0.2551], ["H", 0.0, 0.8333, 0.2551], ["H", 0.0, 0.3333, 0.2551], ["La", 0.5599, 0.2444, 0.8562], ["O", 0.5061, 0.7125, 0.8519], ["O", 0.8399, 0.4203, 0.6929], ["O", 0.0683, 0.2223, 0.863], ["La", 0.4014, 0.8475, 0.7259], ["O", 0.6789, 0.846, 0.9644], ["La", 0.9608, 0.8195, 0.9274], ["O", 0.3679, 0.3584, 0.7429], ["O", 0.6839, 0.3192, 0.9647], ["La", 0.7708, 0.1617, 0.7988], ["O", 0.1945, 0.0866, 0.792], ["O", 0.7088, 0.4962, 0.7484], ["O", 0.5146, 0.5008, 0.6309], ["O", 0.2324, 0.0992, 0.6832], ["O", 0.7769, 0.8228, 0.9011], ["O", 0.9354, 0.904, 0.8418], ["Y", 0.1391, 0.5841, 0.7996], ["La", 0.6428, 0.2638, 0.7263], ["O", 0.5463, 0.9643, 0.8177], ["La", 0.9439, 0.668, 0.7304], ["O", 0.5731, 0.9463, 0.9017], ["O", 0.6235, 0.5886, 0.8067], ["O", 0.1563, 0.4219, 0.683], ["O", 0.7332, 0.1326, 0.7473], ["La", 0.3724, 0.0047, 0.796], ["O", 0.8027, 0.1348, 0.6282], ["O", 0.5312, 0.3474, 0.6861], ["O", 0.3186, 0.7739, 0.7764], ["La", 0.3664, 0.827, 0.8671], ["Y", 0.6883, 0.14, 0.9348], ["Y", 0.7315, 0.4965, 0.661], ["O", 0.1437, 0.3236, 0.6284], ["O", 0.5116, 0.5205, 0.9631], ["O", 0.8733, 0.2099, 0.9056], ["O", 0.5238, 0.5236, 0.8944], ["O", 0.2995, 0.5069, 0.8051], ["La", 0.8022, 0.0335, 0.8712], ["La", 0.1932, 0.6429, 0.6638], ["O", 0.4919, 0.9926, 0.629], ["La", 0.9452, 0.4347, 0.8736], ["O", 0.8412, 0.6824, 0.6305], ["La", 0.2252, 0.1123, 0.7326], ["La", 0.534, 0.7249, 0.9284], ["O", 0.3257, 0.1777, 0.6279], ["O", 0.9821, 0.7001, 0.7854], ["O", 0.9861, 0.9111, 0.7419], ["Y", 0.971, 0.9014, 0.7939], ["O", 0.77, 0.2159, 0.8495], ["La", 0.6125, 0.8929, 0.6571], ["La", 0.5314, 0.7522, 0.7987], ["O", 0.1679, 0.7657, 0.7051], ["La", 0.9267, 0.2713, 0.6671], ["O", 0.5483, 0.0405, 0.6898], ["La", 0.0735, 0.2147, 0.9293], ["La", 0.7929, 0.9611, 0.7336], ["La", 0.3358, 0.0247, 0.9296], ["Y", 0.7692, 0.4965, 0.7972], ["La", 0.7033, 0.663, 0.8594], ["O", 0.3441, 0.6805, 0.9638], ["O", 0.5013, 0.0034, 0.9639], ["O", 0.451, 0.7183, 0.6895], ["O", 0.0063, 0.0043, 0.9628], ["O", 0.861, 0.1781, 0.965], ["O", 0.5699, 0.76, 0.7461], ["O", 0.2218, 0.793, 0.9073], ["O", 0.8298, 0.6555, 0.9643], ["O", 0.8418, 0.0162, 0.6842], ["La", 0.298, 0.4623, 0.8627], ["O", 0.9894, 0.0069, 0.6275], ["O", 0.1602, 0.6054, 0.846], ["Y", 0.1571, 0.0789, 0.8567], ["O", 0.3351, 0.1809, 0.9632], ["O", 0.6469, 0.3101, 0.6304], ["O", 0.8961, 0.5602, 0.9105], ["O", 0.1447, 0.0476, 0.9041], ["O", 0.5775, 0.2578, 0.7999], ["La", 0.6434, 0.4552, 0.931], ["O", 0.564, 0.225, 0.9076], ["O", 0.161, 0.8332, 0.6322], ["O", 0.168, 0.3718, 0.9653], ["O", 0.1685, 0.474, 0.9038], ["O", 0.3301, 0.0105, 0.8486], ["O", 0.3637, 0.2943, 0.8444], ["O", 0.9886, 0.4873, 0.6318], ["O", 0.3616, 0.6789, 0.6293], ["La", 0.5489, 0.5636, 0.7208], ["O", 0.1597, 0.83, 0.9635], ["Y", 0.4484, 0.1291, 0.6596], ["La", 0.1206, 0.595, 0.9399], ["La", 0.3905, 0.3583, 0.7945], ["O", 0.7633, 0.483, 0.8472], ["O", 0.9221, 0.408, 0.7915], ["O", 0.7881, 0.6816, 0.6947], ["La", 0.3121, 0.3532, 0.6615], ["La", 0.0078, 0.8964, 0.6645], ["O", 0.8013, 0.9573, 0.7868], ["O", 0.4024, 0.0636, 0.7444]]}, "structure_after_r2scan": {"lattice_angstrom": [[9.228, 5.328, 0.0], [-9.228, 5.328, 0.0], [0.0, 0.0, 46.148]], "sites_fractional": [["Si", 0.9929, 0.4941, 0.5968], ["Si", 0.1651, 0.8313, 0.5969], ["Si", 0.9987, 0.9998, 0.5935], ["Si", 0.1598, 0.3299, 0.5939], ["Si", 0.3354, 0.6642, 0.5945], ["Si", 0.3292, 0.1673, 0.593], ["Si", 0.4979, 0.4968, 0.5951], ["Si", 0.666, 0.8315, 0.5842], ["Si", 0.4962, 0.9999, 0.5932], ["Si", 0.6588, 0.3263, 0.5945], ["Si", 0.8351, 0.6682, 0.5956], ["Si", 0.8233, 0.1597, 0.5937], ["C", 0.1645, 0.6631, 0.5826], ["C", 0.329, 0.9977, 0.5807], ["C", 0.1628, 0.1659, 0.5796], ["C", 0.3313, 0.4971, 0.5807], ["C", 0.4985, 0.833, 0.5796], ["C", 0.4978, 0.3326, 0.5799], ["C", 0.6659, 0.6638, 0.5806], ["C", 0.8323, 0.9989, 0.5789], ["C", 0.662, 0.164, 0.5795], ["C", 0.829, 0.4977, 0.582], ["C", 1.0, 0.8324, 0.5811], ["C", 0.9926, 0.3293, 0.5811], ["Si", 0.1654, 0.6652, 0.5406], ["Si", 0.3321, 0.9996, 0.5398], ["Si", 0.1663, 0.1665, 0.5393], ["Si", 0.3323, 0.4985, 0.5398], ["Si", 0.4991, 0.8335, 0.5381], ["Si", 0.4993, 0.333, 0.5395], ["Si", 0.6667, 0.665, 0.5386], ["Si", 0.8342, 0.0007, 0.538], ["Si", 0.6658, 0.167, 0.5392], ["Si", 0.8331, 0.4996, 0.5404], ["Si", 0.001, 0.833, 0.54], ["Si", 0.9984, 0.3333, 0.54], ["C", 0.1667, 0.5, 0.5258], ["C", 0.3333, 0.8333, 0.5258], ["C", 0.1667, 1.0, 0.5258], ["C", 0.3333, 0.3333, 0.5258], ["C", 0.5, 0.6667, 0.5258], ["C", 0.5, 0.1667, 0.5258], ["C", 0.6667, 0.5, 0.5258], ["C", 0.8333, 0.8333, 0.5258], ["C", 0.6667, 1.0, 0.5258], ["C", 0.8333, 0.3333, 0.5258], ["C", 0.0, 0.6667, 0.5258], ["C", 0.0, 0.1667, 0.5258], ["Si", 0.1667, 0.5, 0.4847], ["Si", 0.3333, 0.8333, 0.4847], ["Si", 0.1667, 1.0, 0.4847], ["Si", 0.3333, 0.3333, 0.4847], ["Si", 0.5, 0.6667, 0.4847], ["Si", 0.5, 0.1667, 0.4847], ["Si", 0.6667, 0.5, 0.4847], ["Si", 0.8333, 0.8333, 0.4847], ["Si", 0.6667, 1.0, 0.4847], ["Si", 0.8333, 0.3333, 0.4847], ["Si", 0.0, 0.6667, 0.4847], ["Si", 0.0, 0.1667, 0.4847], ["C", 0.1667, 0.6667, 0.471], ["C", 0.3333, 0.0, 0.471], ["C", 0.1667, 0.1667, 0.471], ["C", 0.3333, 0.5, 0.471], ["C", 0.5, 0.8333, 0.471], ["C", 0.5, 0.3333, 0.471], ["C", 0.6667, 0.6667, 0.471], ["C", 0.8333, 0.0, 0.471], ["C", 0.6667, 0.1667, 0.471], ["C", 0.8333, 0.5, 0.471], ["C", 0.0, 0.8333, 0.471], ["C", 0.0, 0.3333, 0.471], ["Si", 0.1667, 0.6667, 0.4301], ["Si", 0.3333, 0.0, 0.4301], ["Si", 0.1667, 0.1667, 0.4301], ["Si", 0.3333, 0.5, 0.4301], ["Si", 0.5, 0.8333, 0.4301], ["Si", 0.5, 0.3333, 0.4301], ["Si", 0.6667, 0.6667, 0.4301], ["Si", 0.8333, 0.0, 0.4301], ["Si", 0.6667, 0.1667, 0.4301], ["Si", 0.8333, 0.5, 0.4301], ["Si", 0.0, 0.8333, 0.4301], ["Si", 0.0, 0.3333, 0.4301], ["C", 1.0, 0.5, 0.4166], ["C", 0.1667, 0.8333, 0.4166], ["C", 0.0, 0.0, 0.4166], ["C", 0.1667, 0.3333, 0.4166], ["C", 0.3333, 0.6667, 0.4166], ["C", 0.3333, 0.1667, 0.4166], ["C", 0.5, 0.5, 0.4166], ["C", 0.6667, 0.8333, 0.4166], ["C", 0.5, 1.0, 0.4166], ["C", 0.6667, 0.3333, 0.4166], ["C", 0.8333, 0.6667, 0.4166], ["C", 0.8333, 0.1667, 0.4166], ["Si", 1.0, 0.5, 0.3756], ["Si", 0.1667, 0.8333, 0.3756], ["Si", 0.0, 0.0, 0.3756], ["Si", 0.1667, 0.3333, 0.3756], ["Si", 0.3333, 0.6667, 0.3756], ["Si", 0.3333, 0.1667, 0.3756], ["Si", 0.5, 0.5, 0.3756], ["Si", 0.6667, 0.8333, 0.3756], ["Si", 0.5, 1.0, 0.3756], ["Si", 0.6667, 0.3333, 0.3756], ["Si", 0.8333, 0.6667, 0.3756], ["Si", 0.8333, 0.1667, 0.3756], ["C", 0.1667, 0.6667, 0.3619], ["C", 0.3333, 0.0, 0.3619], ["C", 0.1667, 0.1667, 0.3619], ["C", 0.3333, 0.5, 0.3619], ["C", 0.5, 0.8333, 0.3619], ["C", 0.5, 0.3333, 0.3619], ["C", 0.6667, 0.6667, 0.3619], ["C", 0.8333, 0.0, 0.3619], ["C", 0.6667, 0.1667, 0.3619], ["C", 0.8333, 0.5, 0.3619], ["C", 0.0, 0.8333, 0.3619], ["C", 0.0, 0.3333, 0.3619], ["H", 0.1667, 0.6667, 0.3387], ["H", 0.3333, 0.0, 0.3387], ["H", 0.1667, 0.1667, 0.3387], ["H", 0.3333, 0.5, 0.3387], ["H", 0.5, 0.8333, 0.3387], ["H", 0.5, 0.3333, 0.3387], ["H", 0.6667, 0.6667, 0.3387], ["H", 0.8333, 0.0, 0.3387], ["H", 0.6667, 0.1667, 0.3387], ["H", 0.8333, 0.5, 0.3387], ["H", 0.0, 0.8333, 0.3387], ["H", 0.0, 0.3333, 0.3387], ["Si", 0.0002, 0.4996, 0.0094], ["Si", 0.1662, 0.8357, 0.9989], ["Si", 0.0023, 0.002, 0.9982], ["Si", 0.1721, 0.343, 0.9999], ["Si", 0.3436, 0.6702, 0.9995], ["Si", 0.3354, 0.1717, 0.9979], ["Si", 0.5058, 0.5044, 0.9983], ["Si", 0.672, 0.8385, 0.9994], ["Si", 0.5012, 0.9998, 0.9997], ["Si", 0.6702, 0.3265, 0.9999], ["Si", 0.8332, 0.6673, 0.9996], ["Si", 0.8392, 0.1669, 0.0004], ["C", 0.1706, 0.6684, 0.0125], ["C", 0.3336, 0.0018, 0.0125], ["C", 0.1685, 0.1713, 0.0122], ["C", 0.3397, 0.5036, 0.0136], ["C", 0.5036, 0.8359, 0.0138], ["C", 0.505, 0.3354, 0.0122], ["C", 0.6695, 0.6697, 0.0133], ["C", 0.8382, 0.0016, 0.0137], ["C", 0.6698, 0.1637, 0.0141], ["C", 0.8328, 0.4997, 0.014], ["C", 0.001, 0.8341, 0.0129], ["C", 0.0027, 0.3346, 0.015], ["Si", 0.1682, 0.6677, 0.0551], ["Si", 0.333, 0.0009, 0.0537], ["Si", 0.1672, 0.1674, 0.0536], ["Si", 0.3355, 0.5006, 0.0542], ["Si", 0.5012, 0.8336, 0.0543], ["Si", 0.5003, 0.3333, 0.0536], ["Si", 0.667, 0.6676, 0.054], ["Si", 0.8338, 0.9996, 0.0542], ["Si", 0.6664, 0.1651, 0.0545], ["Si", 0.8319, 0.4997, 0.0555], ["Si", 0.9999, 0.8344, 0.0539], ["Si", 0.0001, 0.3323, 0.0558], ["C", 0.1667, 0.5, 0.0681], ["C", 0.3333, 0.8333, 0.0681], ["C", 0.1667, 1.0, 0.0681], ["C", 0.3333, 0.3333, 0.0681], ["C", 0.5, 0.6667, 0.0681], ["C", 0.5, 0.1667, 0.0681], ["C", 0.6667, 0.5, 0.0681], ["C", 0.8333, 0.8333, 0.0681], ["C", 0.6667, 1.0, 0.0681], ["C", 0.8333, 0.3333, 0.0681], ["C", 0.0, 0.6667, 0.0681], ["C", 0.0, 0.1667, 0.0681], ["Si", 0.1667, 0.5, 0.1091], ["Si", 0.3333, 0.8333, 0.1091], ["Si", 0.1667, 1.0, 0.1091], ["Si", 0.3333, 0.3333, 0.1091], ["Si", 0.5, 0.6667, 0.1091], ["Si", 0.5, 0.1667, 0.1091], ["Si", 0.6667, 0.5, 0.1091], ["Si", 0.8333, 0.8333, 0.1091], ["Si", 0.6667, 1.0, 0.1091], ["Si", 0.8333, 0.3333, 0.1091], ["Si", 0.0, 0.6667, 0.1091], ["Si", 0.0, 0.1667, 0.1091], ["C", 0.1667, 0.6667, 0.1228], ["C", 0.3333, 0.0, 0.1228], ["C", 0.1667, 0.1667, 0.1228], ["C", 0.3333, 0.5, 0.1228], ["C", 0.5, 0.8333, 0.1228], ["C", 0.5, 0.3333, 0.1228], ["C", 0.6667, 0.6667, 0.1228], ["C", 0.8333, 0.0, 0.1228], ["C", 0.6667, 0.1667, 0.1228], ["C", 0.8333, 0.5, 0.1228], ["C", 0.0, 0.8333, 0.1228], ["C", 0.0, 0.3333, 0.1228], ["Si", 0.1667, 0.6667, 0.1637], ["Si", 0.3333, 0.0, 0.1637], ["Si", 0.1667, 0.1667, 0.1637], ["Si", 0.3333, 0.5, 0.1637], ["Si", 0.5, 0.8333, 0.1637], ["Si", 0.5, 0.3333, 0.1637], ["Si", 0.6667, 0.6667, 0.1637], ["Si", 0.8333, 0.0, 0.1637], ["Si", 0.6667, 0.1667, 0.1637], ["Si", 0.8333, 0.5, 0.1637], ["Si", 0.0, 0.8333, 0.1637], ["Si", 0.0, 0.3333, 0.1637], ["C", 1.0, 0.5, 0.1772], ["C", 0.1667, 0.8333, 0.1772], ["C", 0.0, 0.0, 0.1772], ["C", 0.1667, 0.3333, 0.1772], ["C", 0.3333, 0.6667, 0.1772], ["C", 0.3333, 0.1667, 0.1772], ["C", 0.5, 0.5, 0.1772], ["C", 0.6667, 0.8333, 0.1772], ["C", 0.5, 1.0, 0.1772], ["C", 0.6667, 0.3333, 0.1772], ["C", 0.8333, 0.6667, 0.1772], ["C", 0.8333, 0.1667, 0.1772], ["Si", 1.0, 0.5, 0.2182], ["Si", 0.1667, 0.8333, 0.2182], ["Si", 0.0, 0.0, 0.2182], ["Si", 0.1667, 0.3333, 0.2182], ["Si", 0.3333, 0.6667, 0.2182], ["Si", 0.3333, 0.1667, 0.2182], ["Si", 0.5, 0.5, 0.2182], ["Si", 0.6667, 0.8333, 0.2182], ["Si", 0.5, 1.0, 0.2182], ["Si", 0.6667, 0.3333, 0.2182], ["Si", 0.8333, 0.6667, 0.2182], ["Si", 0.8333, 0.1667, 0.2182], ["C", 0.1667, 0.6667, 0.2319], ["C", 0.3333, 0.0, 0.2319], ["C", 0.1667, 0.1667, 0.2319], ["C", 0.3333, 0.5, 0.2319], ["C", 0.5, 0.8333, 0.2319], ["C", 0.5, 0.3333, 0.2319], ["C", 0.6667, 0.6667, 0.2319], ["C", 0.8333, 0.0, 0.2319], ["C", 0.6667, 0.1667, 0.2319], ["C", 0.8333, 0.5, 0.2319], ["C", 0.0, 0.8333, 0.2319], ["C", 0.0, 0.3333, 0.2319], ["H", 0.1667, 0.6667, 0.2551], ["H", 0.3333, 0.0, 0.2551], ["H", 0.1667, 0.1667, 0.2551], ["H", 0.3333, 0.5, 0.2551], ["H", 0.5, 0.8333, 0.2551], ["H", 0.5, 0.3333, 0.2551], ["H", 0.6667, 0.6667, 0.2551], ["H", 0.8333, 0.0, 0.2551], ["H", 0.6667, 0.1667, 0.2551], ["H", 0.8333, 0.5, 0.2551], ["H", 0.0, 0.8333, 0.2551], ["H", 0.0, 0.3333, 0.2551], ["La", 0.5673, 0.2214, 0.8565], ["O", 0.518, 0.6985, 0.852], ["O", 0.8506, 0.386, 0.6927], ["O", 0.0828, 0.2114, 0.8654], ["La", 0.4147, 0.8341, 0.727], ["O", 0.6758, 0.8487, 0.9643], ["La", 0.9644, 0.8091, 0.9278], ["O", 0.3809, 0.3382, 0.7438], ["O", 0.6891, 0.3153, 0.9652], ["La", 0.774, 0.1401, 0.7987], ["O", 0.1976, 0.0675, 0.7953], ["O", 0.7226, 0.4752, 0.7486], ["O", 0.51, 0.5019, 0.6301], ["O", 0.2385, 0.09, 0.6833], ["O", 0.7762, 0.8039, 0.9021], ["O", 0.9394, 0.889, 0.8433], ["Y", 0.1457, 0.5603, 0.7996], ["La", 0.6527, 0.2395, 0.7255], ["O", 0.5499, 0.9459, 0.8189], ["La", 0.9631, 0.6537, 0.7326], ["O", 0.5804, 0.9358, 0.9011], ["O", 0.6335, 0.5706, 0.8066], ["O", 0.1685, 0.4084, 0.6847], ["O", 0.7057, 0.0809, 0.7483], ["La", 0.3757, 0.9836, 0.7963], ["O", 0.7984, 0.1279, 0.6281], ["O", 0.5507, 0.3422, 0.6858], ["O", 0.3244, 0.7529, 0.7771], ["La", 0.3739, 0.8093, 0.8668], ["Y", 0.6919, 0.1248, 0.935], ["Y", 0.7642, 0.4822, 0.6607], ["O", 0.1509, 0.3296, 0.629], ["O", 0.5143, 0.5161, 0.963], ["O", 0.8798, 0.1959, 0.9062], ["O", 0.5255, 0.509, 0.8951], ["O", 0.3074, 0.4871, 0.8058], ["La", 0.809, 0.0153, 0.8718], ["La", 0.1987, 0.6258, 0.6647], ["O", 0.4919, 0.9898, 0.6284], ["La", 0.9512, 0.4187, 0.8738], ["O", 0.8371, 0.6754, 0.6309], ["La", 0.2315, 0.0957, 0.7324], ["La", 0.5364, 0.7128, 0.9285], ["O", 0.3276, 0.1756, 0.628], ["O", 0.9906, 0.6811, 0.7875], ["O", 0.9949, 0.8922, 0.744], ["Y", 0.9754, 0.8806, 0.7956], ["O", 0.7824, 0.199, 0.8491], ["La", 0.6071, 0.8878, 0.6567], ["La", 0.5387, 0.7329, 0.7988], ["O", 0.1784, 0.7474, 0.7058], ["La", 0.9422, 0.2475, 0.6667], ["O", 0.5526, 0.0317, 0.6887], ["La", 0.0835, 0.2076, 0.9295], ["La", 0.7972, 0.9339, 0.7342], ["La", 0.3403, 0.0162, 0.9298], ["Y", 0.7771, 0.4757, 0.7977], ["La", 0.7087, 0.6433, 0.8599], ["O", 0.3479, 0.6774, 0.9643], ["O", 0.502, 0.0023, 0.9644], ["O", 0.452, 0.7161, 0.6879], ["O", 0.0047, 0.9989, 0.9628], ["O", 0.8636, 0.1789, 0.9657], ["O", 0.5779, 0.7314, 0.7456], ["O", 0.2416, 0.7804, 0.9085], ["O", 0.828, 0.6489, 0.9646], ["O", 0.8454, 0.9986, 0.6849], ["La", 0.3063, 0.4458, 0.8632], ["O", 0.9855, 0.0043, 0.6283], ["O", 0.1643, 0.5839, 0.8458], ["Y", 0.1652, 0.0645, 0.8566], ["O", 0.3344, 0.1765, 0.9626], ["O", 0.6433, 0.3061, 0.6297], ["O", 0.902, 0.551, 0.9108], ["O", 0.1479, 0.0329, 0.9044], ["O", 0.5846, 0.2385, 0.8005], ["La", 0.6463, 0.4442, 0.9312], ["O", 0.5703, 0.2131, 0.9081], ["O", 0.162, 0.8294, 0.6325], ["O", 0.1642, 0.3705, 0.9655], ["O", 0.1807, 0.4679, 0.9046], ["O", 0.3347, 0.9923, 0.8497], ["O", 0.3758, 0.2793, 0.8456], ["O", 0.98, 0.4848, 0.6328], ["O", 0.3675, 0.6823, 0.629], ["La", 0.5692, 0.536, 0.7216], ["O", 0.1584, 0.8228, 0.9635], ["Y", 0.4522, 0.1246, 0.659], ["La", 0.1289, 0.5868, 0.9395], ["La", 0.3982, 0.3376, 0.7955], ["O", 0.7698, 0.4633, 0.8475], ["O", 0.9288, 0.3861, 0.7895], ["O", 0.8173, 0.6646, 0.6952], ["La", 0.3261, 0.3521, 0.6613], ["La", 0.0093, 0.8838, 0.664], ["O", 0.8078, 0.9381, 0.7876], ["O", 0.4049, 0.0452, 0.745]]}, "definitions": "The barrier for holes is the channel's valence edge less the insulator's, and that for electrons is the insulator's conduction edge less the channel's. By our own rule, the glass's valence edge passes over one filled level for every 20 anions, which in oxides usually puts it 0.2 to 0.7 eV under the highest, and with nitrogen can put it further. Its conduction edge passes over up to as many empty levels that are spread over fewer than ten atoms.", "notes_on_the_results": {"caveats": ["Half or more of this design's stacks partly crystallised, so its mean barriers aren't those of a wholly amorphous insulator."]}, "run_times": ["r²SCAN and HSE06 on the channel's crystal (8 atoms): 8 s on 16 vCPUs (Intel Xeon).", "melt, quench and vibrations of the glass with PET-MAD, 6 runs (90 atoms): 1,531 to 1,682 s each on 4 vCPUs (AMD EPYC).", "r²SCAN relaxation of the glass in the DFT code, 6 runs (90 atoms): 115 to 492 s each on 16 vCPUs (AMD EPYC).", "levels of the glass in the DFT code, once with HSE06 and twice with dielectric-dependent PBE0, 6 runs (90 atoms): 257 to 524 s each on 16 vCPUs (AMD EPYC, Intel Xeon).", "melt and quench of the insulator on the channel with PET-MAD, 10 runs (265 atoms): 1,105 to 1,538 s each on 16 vCPUs (AMD EPYC).", "r²SCAN relaxation of the stack in the DFT code, 10 runs (361 atoms): 191 to 703 s each on 16 vCPUs (AMD EPYC, Intel Xeon)."]}